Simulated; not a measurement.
{"formula": "LaZn4", "space_group": "Cmcm", "property": "surface energy and work function", "of": {"face": "(1 1 0)", "termination": "Zn, with 2 Zn at 0.35 Å beneath it as cut"}, "method": {"name": "r²SCAN on a slab", "program": "dft", "known_error": "In our r²SCAN tests, work functions were 0.2 eV too low on average and up to 0.7 (37 faces of 16 crystals), and five elements' mean surface energies within 21% of measurement; compounds' are untested."}, "notes": ["The surface stress is rough: in our test on one face of a metal, it went from 0.8 to 1.9 N/m with the mesh and the thickness.", "The cut breaks 22.1 La–Zn (3.25 to 3.54 Å) and 16.6 Zn–Zn (2.53 to 2.71 Å) bonds per nm², for the two new faces together.", "The slab is bare and stoichiometric. A learned potential (PET-OMat) chose its cut and starting positions, from which r²SCAN relaxed it. A reconstruction may have been missed, and no other thickness was tried."], "values": {"surface_energy_J_per_m2": 1.06, "work_function_eV": 3.71, "tensile_surface_stress_averaged_over_directions_N_per_m": 0.5, "outer_atoms_move_out_from_slab_middle_A": {"Zn": -0.24}}, "structure": {"cell": {"a": 6.283, "b": 10.193, "c": 6.04}, "sites": [["La", "4c", 0, 0.232, 0.25], ["Zn", "4c", 0, 0.649, 0.25], ["Zn", "4c", 0, 0.8927, 0.25], ["Zn", "8e", 0.2846, 0, 0]], "relaxed_in": "r²SCAN", "starting_structure": "a measured one from the Crystallography Open Database", "slab": {"atoms": 30, "thickness_A": 16.0, "surface_cell": {"a": 6.04, "b": 5.99, "gamma": 90.0}}}, "ground_state": {"method": "r²SCAN", "program": "dft", "energy_above_hull_meV_per_atom": 0, "magnetic_order": "none"}, "notes_on_the_results": {"notes": ["Another cut of this face gives 1.05 J/m²."]}, "run_times": {"this_property": ["The learned potential PET-OMat, first guess at the structure, which DFT may not use (10 atoms): 16 s on 4 vCPUs (AMD EPYC).", "The learned potential PET-OMat, screening and relaxations of candidate slabs, 3 runs (at most 112 atoms): from 60 s (1 face) to 5.3 min (13 faces) on 16 vCPUs, summing to 8.1 min.", "r²SCAN relaxation in a fixed cell, 5 runs (cell with vacuum): from 33 s (30 atoms, 42 k-points, 4 steps) to 1.8 min (60 atoms, 24 k-points, 5 steps) on 16 vCPUs (AMD EPYC), summing to 5.6 min.", "r²SCAN single point, 9 runs: from 16 s (10 atoms, 1,100 k-points) to 1.8 min (60 atoms, 54 k-points, cell with vacuum) on 16 vCPUs (AMD EPYC), summing to 8.3 min.", "Together these used 5.9 vCPU-hours.", "These runs were for 5 cuts of its faces together."]}}